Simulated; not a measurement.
{"formula": "BaAuAs", "space_group": "P6_3/mmc", "property": "barrier to an atom's migration", "of": {"atom": "As", "mechanism": "interstitial", "path": "the easiest"}, "method": {"name": "r²SCAN+rVV10 in a supercell, on paths from nudged elastic bands in the learned potential PET-MAD", "program": "The DFT code, with UPET 0.3.1 and ASE 3.30 for the paths", "known_error": ""}, "notes": ["The barrier is the least energy, above the lowest form of one isolated interstitial, at which the hops that were found join into an endless path. The energy to make the interstitial, its binding to other defects, and zero-point motion are left out.", "The supercell has 54 atoms and repeats every 12.0 Å, with the crystal's lattice held. The interstitial is neutral, since the crystal is a metal.", "The potential's own figures, the hops' lengths and the size corrections come from structures that the learned potential PET-MAD relaxed and DFT didn't. The potential was trained on r²SCAN.", "Each energy has its own size correction, for the strain between the defect and its periodic copies, which the potential finds in a cell of 324 atoms.", "The search follows a limited number of forms and hops, and can miss a lower path.", "Fixed settings of the search for hops, unless a run says otherwise: BFGS relaxes the defect's forms to 0.015 eV/Å or for 150 steps, whichever comes first. Each hop is first relaxed halfway along, in up to 5 of the roomiest ways past the atoms in between. Only hops that may bear on a barrier, and a few more, get a band, by one of those ways. Another way gets one only if its middle lies below that band's top, so a lower way can be missed. A band starts with 5 to 9 images between its ends, and has springs of 1 eV/Å² and the improved tangent. FIRE moves it to 0.3 eV/Å or for 25 steps, and then, with its top image climbing and looser limits for the others, to 0.04 eV/Å or for 80 steps. A band that passes a resting place is split there. A top image that hasn't settled is then moved on its own, by BFGS. A hop is given up if its ends relax to other places, if over 0.12 eV/Å is left on its top image, or if an atom jumps over 2.2 Å between images. In a larger cell BFGS relaxes each form and saddle to 0.01 eV/Å or for 110 steps, with a saddle kept from moving along its unstable mode, or along its band if none is found. It counts as lost there if its fastest atom's distance to one of its 4 nearest neighbours changes by over 0.3 Å. Any band still running 120 minutes into the search is stopped, and so is any relaxation at 180 minutes.", "Fixed settings of the denser bands in PET-MAD: up to 12 hops that still have no saddle, and may decide the easiest path or the barrier that was asked for, get such bands from two starts, and keep the lower. Those have 7 to 35 images between their ends, whatever number the run has set, and springs of 5 eV/Å². FIRE moves them whole for up to 250 steps, and only then do their top images climb, by BFGS. They are given up 220 minutes into the search, and in this potential the search's other two limits on time are 180 minutes longer than usual.", "Fixed settings of DFT's correction of a hop: it takes up to 10 quasi-Newton steps, which start from the potential's force constants and move no atom over 0.2 Å. They end once the next is predicted to change the energy by under 0.02 eV, or 0.06 after the last that is allowed, and that change is added. A saddle whose first forces reach 0.15 eV/Å (rms) is also tested by a step off it, if any step is left.", "The values leave out spin–orbit coupling."], "values": {"barrier_eV": 0.36, "path_crosses_the_crystal": "in all three directions", "hops_calculated_in_DFT": [{"between": "two like forms of the interstitial", "atoms_move_in_step": false, "atoms_move_by_Å": [2.4, 0.89, 0.89], "saddle_above_the_lowest_form_eV": 0.36}], "neighbours_of_the_atom_that_moves_farthest": {"at_the_limiting_saddle": "2 Au at 2.66 Å, 2 As at 2.78 Å and 2 Ba at 2.86 Å", "nearest_other_atom_there": "Ba at 3.75 Å", "nearest_Au_there_had_they_not_moved": "2.61 Å"}, "size_correction_in_the_barrier_eV": 0.01, "by_the_learned_potential_alone": {"barrier_eV": 0.47, "energies_along_the_limiting_hop_without_size_correction_eV": [0.0, 0.06, 0.24, 0.46, 0.24, 0.08, 0.01], "limiting_hop_bows_by_Å": 0.0}}, "structure": {"cell": {"a": 4.553, "c": 9.032}, "sites": [["Ba", "2a", 0, 0, 0], ["Au", "2c", "1/3", "2/3", 0.25], ["As", "2d", "1/3", "2/3", 0.75]], "relaxed_in": "r²SCAN+rVV10", "starting_structure": "a calculated one from the Materials Project"}, "ground_state": {"method": "r²SCAN+rVV10", "program": "dft", "energy_above_hull_meV_per_atom": 0, "magnetic_order": "none"}, "notes_on_the_results": {"notes": ["As the potential relaxes it, without DFT, the interstitial is a pair of As atoms 2.35 Å apart, in place of one on a site of As.", "The path also needs 1 other kind of hop, with a lower saddle, which this calculation left to the potential.", "On the potential's interstitial and saddle, r²SCAN+rVV10 found forces of 0.07 eV/Å (rms). Relaxing them in r²SCAN+rVV10 moved atoms by up to 0.11 Å. That took 1 step for the interstitial and 1 step for the saddle.", "Of 8 candidate hops, the potential has a finished band for 7. The search dropped 1 of the 8 beforehand, for lying over about 5 eV halfway or for sliding to another resting place. With no correction for the cell's size, it has the limiting hop's top at 0.46 eV. The lowest hops that this calculation left to the potential are one in which 2 atoms move together, by 0.76 and 0.76 Å, with its top at 0.03 eV; one in which 2 atoms move together, by 1.11 and 1.11 Å, at 0.03 eV; one in which the interstitial only turns in place, 2 atoms moving by 0.85 and 0.76 Å, at 0.04 eV.", "In the supercell the potential has 0.46 eV for the saddle that limits its own easiest path, and on the same structures, with no atom moved, a second potential, PET-OMat, has 0.28 eV."]}, "run_times": {"this_property": ["The learned potential PET-MAD, relaxations and nudged elastic bands for an interstitial's hops, then single points of the smaller cell in PET-OMat (55 atoms, at least 7 paths, minima and saddles relaxed again with 325 atoms): 3.6 min on 16 vCPUs (Intel Xeon).", "The learned potential PET-MAD, finite-difference Hessian to precondition DFT's steps, 2 runs (55 atoms): 53 to 54 s each on 4 vCPUs (AMD EPYC).", "r²SCAN+rVV10 single point, 4 runs (55 atoms, 50 k-points): 90 s to 2.2 min each on 16 vCPUs (AMD EPYC), summing to 7.5 min.", "Together these used 3.1 vCPU-hours."]}}